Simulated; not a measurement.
{"formula": "C7H19Cl2N3OPtS", "space_group": "Cc", "property": "Bader charges", "method": {"name": "r²SCAN+rVV10, with Bader's analysis of the density", "program": "our DFT code", "known_error": "In our tests on over 100 crystals, our DFT code's and VASP's mean charges of an element differed by 0.01 e in the median, and by about 0.3 e at most, in perchlorates, where our DFT code's match a calculation with all the electrons."}, "notes": ["Sites are numbered by element in the order of the structure's list, and are given only where an element's atoms differ by 0.05 e or more.", "A Bader charge is not an oxidation state: in a salt it's usually smaller, and in an alloy it also counts how the atoms share the space.", "Our own script averages the atoms' charges, and gives any maximum of the density on a bond between two like atoms of a non-metal or metalloid to those atoms.", "The values leave out spin–orbit coupling.", "The remaining notes are on the crystal's structure and ground state.", "In a crystal of molecules, the gap in r²SCAN+rVV10 was typically 35 to 45% narrower than by G₀W₀ in our tests."], "values": {"mean_charges_e": {"N": -1.26, "H": 0.09, "Pt": 0.58, "C": 0.38, "O": -1.35, "S": 1.42, "Cl": -0.58}, "charges_of_unlike_sites_e": {"H1": 0.09, "H2": 0.04, "H3": 0.04, "H4": 0.11, "H5": 0.12, "H6": 0.09, "H7": 0.06, "H8": 0.09, "H9": 0.04, "H10": 0.46, "H11": 0.04, "H12": 0.05, "H13": 0.04, "H14": 0.11, "H15": 0.03, "H16": 0.1, "H17": 0.06, "H18": 0.02, "H19": 0.05, "C1": 0.34, "C2": -0.23, "C3": 1.75, "C4": 0.34, "C5": 0.34, "C6": -0.22, "C7": 0.34}, "mean_basin_volumes_Å3": {"N": 11.5, "H": 6.3, "Pt": 22.4, "C": 8.9, "O": 17.4, "S": 10.1, "Cl": 31.7}}, "structure": {"cell": {"a": 10.018, "b": 19.071, "c": 8.599, "beta": 119.2}, "sites": [["N", "4a", 0, 0.0243, 0], ["N", "4a", 0.0518, 0.1429, 0.0565], ["N", "4a", 0.234, 0.0605, 0.2338], ["H", "4a", 0.0313, 0.284, 0.5786], ["H", "4a", 0.0194, 0.2346, 0.1641], ["H", "4a", 0.0362, 0.0832, 0.5687], ["H", "4a", 0.0405, 0.4315, 0.4068], ["H", "4a", 0.0507, 0.4901, 0.5762], ["H", "4a", 0.1627, 0.4111, 0.6409], ["H", "4a", 0.1595, 0.1759, 0.322], ["H", "4a", 0.1718, 0.0436, 0.5189], ["H", "4a", 0.2011, 0.2285, 0.1802], ["H", "4a", 0.2448, 0.0106, 0.2802], ["H", "4a", 0.2808, 0.4592, 0.2764], ["H", "4a", 0.2872, 0.486, 0.9474], ["H", "4a", 0.3103, 0.4217, 0.4781], ["H", "4a", 0.3275, 0.2257, 0.9669], ["H", "4a", 0.3397, 0.3234, 0.341], ["H", "4a", 0.4175, 0.1893, 0.8481], ["H", "4a", 0.4558, 0.3747, 0.2825], ["H", "4a", 0.4845, 0.4379, 0.8452], ["H", "4a", 0.5069, 0.2866, 0.3522], ["Pt", "4a", 0.4339, 0.1105, 0.3128], ["C", "4a", 0.0518, 0.045, 0.4839], ["C", "4a", 0.0571, 0.4357, 0.5417], ["C", "4a", 0.0987, 0.0757, 0.0982], ["C", "4a", 0.1122, 0.1983, 0.189], ["C", "4a", 0.3357, 0.4671, 0.4206], ["C", "4a", 0.4227, 0.1945, 0.9773], ["C", "4a", 0.4574, 0.3345, 0.3729], ["O", "4a", 0.259, 0.0791, 0.9007], ["S", "4a", 0.4024, 0.1086, 0.0441], ["Cl", "4a", 0.1774, 0.3408, 0.9216], ["Cl", "4a", 0.4616, 0.1147, 0.5999]], "relaxed_in": "r²SCAN+rVV10", "starting_structure": "a measured one from the Crystallography Open Database"}, "ground_state": {"method": "r²SCAN+rVV10", "program": "our DFT code", "energy_above_hull_meV_per_atom": 209, "magnetic_order": "none"}, "notes_on_the_results": {"notes": ["The basins leave out 8% of the cell, where the density is under 0.001 electrons per bohr³."]}, "run_times": {"this_property": ["Our DFT code, r²SCAN+rVV10 single point with Bader charges (68 atoms, 63 k-points): 69 s on 16 vCPUs (Intel Xeon)."]}}